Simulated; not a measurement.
{"formula": "SrNbO3", "space_group": "Pnma", "property": "relaxed structure and formation energy", "method": {"name": "r²SCAN", "program": "dft", "known_error": "On oxides and halides in our tests, it missed measured formation enthalpies by 0.07 eV per atom and volumes by 1% on average. Its competing phases and elements may have used any of our builds. Put on one zero, their energies agreed within 0.13 meV per atom in nine of ten, but about one magnetic run in fifty ended in another state."}, "notes": ["A learned potential took the relaxation's first steps, and DFT finished it. No distortion of lower symmetry was looked for, except any that an order of spins or orbitals brings, so the crystal may be unstable against one.", "The hull is built from a list of measured and predicted phases of these elements, in the same method. Most of those were relaxed by a learned potential and then loosely by DFT, which in a few left the potential's cell as it was.", "In our tests the cohesive energies of 22 transition metals missed by 0.4 eV per atom on average, and a compound carries its elements' errors in proportion.", "The states at the Fermi level are averaged over about 0.1 eV.", "A label such as O1 counts that element's sites, in the structure's order.", "The formation energy is relative to fcc Sr (ferromagnetic in r²SCAN, unlike the real metal; the moments lower that metal by about 8 meV per Sr atom), bcc Nb and O₂ molecules."], "structure": {"cell": {"a": 5.687, "b": 8.08, "c": 5.692}, "sites": [["Sr", "4c", 0.0119, 0.25, 0.5001], ["Nb", "4a", 0, 0, 0], ["O", "4c", 0.4965, 0.25, 0.4687], ["O", "8d", 0.224, 0.5158, 0.276]], "relaxed_in": "r²SCAN", "before_relaxation": {"source": "a measured one from the Crystallography Open Database", "space_group": "Pnma", "cell": {"a": 5.689, "b": 8.068, "c": 5.694}, "sites": [["Sr", "4c", 0.0059, 0.25, 0.499], ["Nb", "4a", 0, 0, 0], ["O", "4c", 0.4973, 0.25, 0.4754], ["O", "8d", 0.2305, 0.5135, 0.2718]]}}, "values": {"formation_energy_eV_per_atom": -3.095, "energy_above_hull_meV_per_atom": 0, "cohesive_energy_eV_per_atom": 6.45, "band_gap_eV": 0.0, "states_at_fermi_level_per_eV_per_atom": 0.26, "unenhanced_sommerfeld_coefficient_mJ_per_K2_per_mol_of_atoms": 0.61, "density_g_per_cm3": 5.8, "volume_Å3_per_atom": 13.08, "magnetic_order": "none", "dimensions_of_bonding": 3, "is_polar": false, "nearest_neighbours_Å": {"Nb–O": 2.03, "Sr–O": 2.65}, "neighbours": {"Sr": "12 O at 2.65 to 3.12 Å [SrO₁₂ cuboctahedron]", "Nb": "6 O at 2.03 Å [NbO₆ octahedron]", "O1": "2 Nb at 2.03 Å (170° apart) and 4 Sr at 2.67 to 3.03 Å", "O2": "2 Nb at 2.03 Å (166° apart) and 4 Sr at 2.65 to 3.12 Å"}, "shortest_distances_of_other_pairs_Å": {"Sr–Nb": 3.43}, "lowest_mixture_of_other_formulas": [{"formula": "Sr7Nb6O21", "space_group": "R-3", "share_of_atoms": 0.486, "formation_energy_eV_per_atom": -3.182, "structure_is_from": "the Materials Project"}, {"formula": "SrNb2O4", "space_group": "Pbcm", "share_of_atoms": 0.3, "formation_energy_eV_per_atom": -2.891, "structure_is_from": "the Materials Project"}, {"formula": "Sr4Nb2O9", "space_group": "P6_3/m", "share_of_atoms": 0.214, "formation_energy_eV_per_atom": -3.182, "structure_is_from": "the Materials Project"}], "energy_above_that_mixture_meV_per_atom": -1}, "measured": ["Measured at an unlisted temperature: a = 5.689 Å, b = 8.068 Å and c = 5.694 Å (Hannerz et al., Journal of Solid State Chemistry 147, 421, 1999; COD 1521114). The relaxed volume is 0.1% larger. In the measured cell, the relaxed fractional coordinates put every atom within 0.05 Å of its measured place.", "Measured: volume 13.07 Å³/atom (diffraction)."], "notes_on_the_results": {"notes": ["Through its 12 O, Sr shares faces with 6 Sr and 8 Nb, and corners with 12 Sr. Through its 6 O, Nb shares faces with 8 Sr, and corners with 6 Nb (Nb–O–Nb 166 to 170°).", "Another structure of this formula, one from the Materials Project in space group P4/mbm, is level with the crystal, and has nearly the same volume.", "The relaxed crystal is itself among the listed phases, one from the Materials Project, and the Materials Project or the COD lists a sample in its space group.", "No lower state came from starting with parallel or opposed spins. The first, coarse run had moments, which died in the relaxation.", "Its electrons could fill whole bands, but these overlap the next by at least 1.85 eV."]}, "run_times": {"relaxation_and_ground_state": ["r²SCAN single point, 5 runs (20 atoms): from 6 s (72 k-points, light settings) to 22 s (36 k-points, spin-polarised) on 4 vCPUs, summing to 70 s.", "r²SCAN single point, 7 runs: from 7 s (20 atoms, 72 k-points, spin-polarised, light settings) to 43 s (40 atoms, 36 k-points, spin-polarised, light settings) on 16 vCPUs, summing to 99 s.", "r²SCAN relaxation, 3 runs (20 atoms): from 46 s (150 k-points, spin-polarised, 5 steps) to 2.0 min (350 k-points, 6 steps) on 4 vCPUs, summing to 3.6 min.", "r²SCAN single point with band energies (20 atoms, 200 k-points, bands at 148 k-points): 12 s on 16 vCPUs (AMD EPYC).", "Together these used 49 vCPU-minutes."]}}